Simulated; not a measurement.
{"formula": "RbTlCO3", "space_group": "C2/m", "property": "band gap", "method": {"name": "HSE06, without phonons or spin–orbit coupling, but for the values that name the coupling", "program": "dft", "known_error": "In our tests on 150 semiconductors to which it gave 1 to 4 eV, HSE06 missed the measured gap by 0.3 eV on average, and was up to about 1 eV too narrow in ionic ones."}, "notes": ["HSE06's band edges were sought on its k-mesh, at points where the ground state's bands lie at or near their edges, and where its own levels pointed to a narrower gap. So a place that symmetry doesn't fix is usually taken from those bands, and is only rough.", "The change that spin–orbit coupling makes to the gap is from HSE06 made self-consistent with it.", "In our tests on 16 gaps under 4 eV, HSE06 with the coupling was 0.2 eV narrower than measured on average, and it can be 1 eV narrower in an ionic crystal.", "Coordinates of k are in the reciprocal axes of the conventional cell."], "structure": {"cell": {"a": 13.593, "b": 5.271, "c": 8.545, "beta": 129.35}, "sites": [["Rb", "4i", 0.09, 0, 0.4027], ["Tl", "4i", 0.3392, 0, 0.9438], ["C", "4i", 0.3354, 0, 0.2926], ["O", "4i", 0.2959, 0, 0.3929], ["O", "8j", 0.1446, 0.2885, 0.7626]], "relaxed_in": "r²SCAN", "starting_structure": "a calculated one, made by putting other elements into a structure from the Materials Project or the Crystallography Open Database and relaxing it with the learned potential PET-OMat"}, "values": {"band_gap_eV": 3.82, "gap_type": "indirect", "valence_top_at": "near k = (0.05, 0.36, −0.4)", "conduction_bottom_at": "near k = (0, 0.5, 0)", "least_direct_gap_eV": 3.85, "least_direct_gap_at": "near k = (0, 0.47, 0.01)", "band_gap_with_spin_orbit_eV": 3.74, "least_direct_gap_with_spin_orbit_eV": 3.77}, "ground_state": {"method": "r²SCAN", "program": "dft", "energy_above_hull_meV_per_atom": 4, "band_gap_eV": 3.2, "band_gap_with_spin_orbit_eV": 3.11, "magnetic_order": "none"}, "run_times": {"this_property": ["HSE06 single point with band energies, 2 runs (12 atoms): 12 s (24 k-points, bands at 3 k-points) and 26 s (30 k-points, bands at 10 k-points) on 16 vCPUs (Intel Xeon).", "HSE06+SOC single point with band energies (12 atoms, 24 k-points, bands at 3 k-points): 71 s on 16 vCPUs (Intel Xeon).", "Together these used 29 vCPU-minutes."]}}